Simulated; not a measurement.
{"formula": "ZnIn2Te2Se2", "space_group": "P1", "property": "orbital make-up of the electronic states", "method": {"name": "r²SCAN+rVV10, with Löwdin's projections of the states", "program": "our DFT code", "known_error": "In our tests on 61 crystals, our DFT code and VASP agreed within 0.05 eV on a centre and 1 point on a share nine times in ten, but another choice of orbitals often changes a share by 10 to 60% of itself, and typically moves a centre by 0.1 eV, or by 0.3 for an early metal's d and 0.7 for a metal's p."}, "notes": ["Our DFT code projects the states on free atoms' orbitals, made orthogonal by Löwdin's method, and our own script averages over energy, so counts and shares are approximate.", "A shell's centre is the mean energy of the middle 80% of its filled states, over all its element's atoms, and its marks are the means around their 10% and 90% points. Its count includes its share of the bonds, so a formally empty shell has one too.", "In our tests against measurement (in arXiv:1505.05245 and arXiv:2007.11150), r²SCAN put the d states of Zn and Cd 1.6 to 3.2 eV too high.", "Energies are from the valence-band top, and states are counted down to −17 eV. A shell may have gaps between its marks, so its centre is a mean and needn't be a level. Weight in a distant band can pull a mark far out, and the centre too.", "The shares of the highest filled and the lowest empty state are means over any states that are degenerate with them. Those within 0.3 eV can differ, since a flatter band nearby can outweigh that state.", "The rest of the states lies in shells that aren't named, such as most elements' outer s, or in no orbital, as between the atoms. Most metals' empty p shells aren't projected on, so their neighbours' counts and shares take in part of that weight.", "These states are calculated without spin–orbit coupling, which would split In 5p, Se 4p and Te 5p.", "The remaining notes are on the crystal's structure and ground state.", "The gap in r²SCAN+rVV10 is typically 20 to 30% too narrow, by our tests.", "With spin–orbit coupling a gap in r²SCAN+rVV10 is usually too narrow, so it needn't be nearer the real one than the gap without."], "structure": {"cell": {"a": 5.873, "b": 5.975, "c": 7.273, "alpha": 113.28, "beta": 113.78, "gamma": 89.95}, "sites": [["Zn", "1a", 0, 0, 0], ["In", "1a", 0.5018, 0.4708, 0.0062], ["In", "1a", 0.7307, 0.2332, 0.5034], ["Te", "1a", 0.1323, 0.6365, 0.7302], ["Te", "1a", 0.9264, 0.8531, 0.2739], ["Se", "1a", 0.344, 0.367, 0.2568], ["Se", "1a", 0.6118, 0.0805, 0.7504]], "relaxed_in": "r²SCAN+rVV10", "starting_structure": "a calculated one from the Open Quantum Materials Database"}, "values": {"filled_shells": {"Zn 3d": {"electrons_per_atom": 10.0, "centre_eV": -6.76, "lower_mark_eV": -6.9, "upper_mark_eV": -6.5}, "In 5s": {"electrons_per_atom": 1.1, "centre_eV": -6.01, "lower_mark_eV": -11.9, "upper_mark_eV": -3.6}, "In 5p": {"electrons_per_atom": 1.7, "centre_eV": null, "lower_mark_eV": null, "upper_mark_eV": -1.4}, "Te 5s": {"electrons_per_atom": 1.8, "centre_eV": -10.76, "lower_mark_eV": -11.3, "upper_mark_eV": -6.7}, "Te 5p": {"electrons_per_atom": 4.5, "centre_eV": -2.17, "lower_mark_eV": -5.0, "upper_mark_eV": -0.6}, "Se 4p": {"electrons_per_atom": 4.7, "centre_eV": -2.63, "lower_mark_eV": -5.4, "upper_mark_eV": -0.9}}, "shares_within_0.3_eV_of_the_valence_band_top_percent": {"Te 5p": 65, "Se 4p": 26, "In 5p": 3, "Te 5s": 1, "Zn 3d": 1, "the rest": 3}, "shares_within_0.3_eV_of_the_conduction_band_bottom_percent": {"In 5s": 34, "Te 5p": 19, "Se 4p": 17, "Te 5s": 7, "In 5p": 2, "the rest": 21}, "shares_of_the_highest_filled_state_percent": {"Te 5p": 66, "Se 4p": 25, "In 5p": 3, "Te 5s": 2, "Zn 3d": 1, "the rest": 3}, "shares_of_the_lowest_empty_state_percent": {"In 5s": 36, "Te 5p": 16, "Se 4p": 14, "Te 5s": 8, "In 5p": 1, "the rest": 25}}, "ground_state": {"method": "r²SCAN+rVV10", "program": "our DFT code", "energy_above_hull_meV_per_atom": 10, "magnetic_order": "none"}, "notes_on_the_results": {"notes": ["Part of In 5p lies far down, among the s bands, which pull its lower mark down to −12.3 eV, and can pull its centre too, which comes out at −4.81 eV, so neither is given as a value."]}, "run_times": {"this_property": ["Our DFT code, r²SCAN+rVV10 single point with density of states (7 atoms, 100 k-points, 1,089-point k-mesh for the density of states): 69 s on 16 vCPUs (AMD EPYC)."]}}